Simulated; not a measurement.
{"formula": "NbRh3", "space_group": "Pm-3m", "property": "the elastic constants, and the bulk, shear and Young's moduli", "method": {"name": "small strains, starting from the crystal as relaxed in PBE+D3", "program": "our DFT code", "run_in": "PBE+D3", "as_run": ["Our DFT code strained the relaxed crystal, in PBE+D3."], "in_general": "The cell is strained slightly along each independent direction, its atoms are relaxed, and the elastic constants are read from the stresses, in the ground state's own method and magnetic order. The moduli are Hill's means for a dense polycrystal at 0 K. They say how a perfect crystal gives at first, and nothing of when it yields or breaks. Our DFT code, VASP or ABINIT gives the forces and stresses, and our own scripts fit the constants to them. Outside our DFT code they also relax the atoms, and they correct VASP's stress for its cutoff."}, "notes": ["Our DFT code strained the relaxed crystal, in PBE+D3."], "values": {"bulk_modulus_in_GPa": 275, "shear_modulus_in_GPa": 164, "Young's_modulus_in_GPa": 411}, "structure": {"cell": {"a": 3.853}, "sites": [["Nb", "1a", 0, 0, 0], ["Rh", "3c", 0, 0.5, 0.5]], "relaxed_in": "PBE+D3", "starting_structure": "a measured one from the Crystallography Open Database"}, "notes_on_the_results": {"notes": ["Elastic constants in GPa (atoms relaxed under strains of about 2%): C₁₁ = 436, C₁₂ = 195, C₄₄ = 202.", "A polycrystal, by Hill's mean: bulk modulus 275 GPa, shear modulus 164 GPa, Young's modulus 411 GPa, Poisson's ratio 0.25."]}, "run_times": {"this_calculation": ["Our DFT code, PBE+D3 relaxation in a fixed cell for the elastic constants, 2 runs (4 atoms, 19×19×19 k-mesh, 1 step): 6 to 10 s each on 16 vCPUs."]}}